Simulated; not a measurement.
{"formula": "CaNiH3BP2O10", "space_group": "C2/c", "property": "infrared spectrum", "method": {"name": "r²SCAN+U (U = 2.4 eV on Ni), from the harmonic vibrations at Γ and the Born charges, with those charges from Berry phases, and with the electronic permittivity in HSE06", "program": "dft", "known_error": "In our tests of r²SCAN on 200 measured infrared and Raman lines of 41 crystals, half of the frequencies were within 1.6% and nine in ten within 7%, soft ones worst, but no intensity was compared with a measurement; none of those tests was on a magnet."}, "notes": ["In our tests HSE06's electronic permittivity was 5% below the measured one in MnO, and 7 to 25% below PBEsol+U's in four oxides.", "By symmetry, the optical modes are 23Ag + 25Bg, seen in Raman spectra alone; and 28Au + 29Bu, seen in infrared spectra alone.", "Only a few kinds of bond are examined in naming a mode's motion, so it may also stretch others.", "The lines are at their harmonic, transverse frequencies, and a negative one is imaginary. Stability away from Γ wasn't calculated. Intensities are areas, averaged over directions and for a mole of the formula as it's written. A relative one has the largest as 100, and is null where symmetry forbids the line. Brackets give the direction of the field that is absorbed. Only the main shares of the kinetic energy are given.", "The remaining notes are on the crystal's structure and ground state.", "In our tests on oxides of divalent Mn or Ni, the gap in r²SCAN with a U was mostly too narrow, by up to 1.8 eV.", "r²SCAN+U can choose the wrong magnetic order, or give one to a crystal that really has none."], "caution": "Some of these results are doubtful; see the notes after them.", "values": {"infrared_active_lines": 57, "strongest_line_cm-1": null, "as_calculated_for_the_unstable_structure": {"strongest_line_cm-1": null, "its_intensity_km_per_mol": null, "total_intensity_km_per_mol": 19012, "highest_polar_longitudinal_frequency_cm-1": 3691, "lines": [{"frequency_cm-1": -549, "symmetry": "Bu (⊥ b)", "relative_intensity": 100, "raman_active": false, "kinetic_energy": "H 60%, P 22%"}, {"frequency_cm-1": -463, "symmetry": "Au (∥ b)", "relative_intensity": 83, "raman_active": false, "kinetic_energy": "H 59%, P 25%"}, {"frequency_cm-1": 114, "symmetry": "Bg", "relative_intensity": null, "raman_active": true, "kinetic_energy": "O 62%, Ca 19%, P 15%"}, {"frequency_cm-1": 115, "symmetry": "Bu (⊥ b)", "relative_intensity": 0, "raman_active": false, "kinetic_energy": "O 82%"}, {"frequency_cm-1": 124, "symmetry": "Bg", "relative_intensity": null, "raman_active": true, "kinetic_energy": "O 72%, Ca 17%"}, {"frequency_cm-1": 124, "symmetry": "Ag", "relative_intensity": null, "raman_active": true, "kinetic_energy": "Ca 45%, O 39%"}, {"frequency_cm-1": 133, "symmetry": "Bu (⊥ b)", "relative_intensity": 0, "raman_active": false, "kinetic_energy": "O 51%, P 21%, Ca 19%"}, {"frequency_cm-1": 134, "symmetry": "Au (∥ b)", "relative_intensity": 0, "raman_active": false, "kinetic_energy": "Ni 48%, O 31%, Ca 16%"}, {"frequency_cm-1": 145, "symmetry": "Au (∥ b)", "relative_intensity": 0, "raman_active": false, "kinetic_energy": "O 65%, Ca 17%"}, {"frequency_cm-1": 156, "symmetry": "Ag", "relative_intensity": null, "raman_active": true, "kinetic_energy": "O 63%, Ca 21%"}, {"frequency_cm-1": 157, "symmetry": "Bu (⊥ b)", "relative_intensity": 0, "raman_active": false, "kinetic_energy": "O 67%, Ni 23%"}, {"frequency_cm-1": 160, "symmetry": "Bg", "relative_intensity": null, "raman_active": true, "kinetic_energy": "O 66%, Ca 21%"}, {"frequency_cm-1": 166, "symmetry": "Au (∥ b)", "relative_intensity": 0, "raman_active": false, "kinetic_energy": "O 47%, Ca 27%, Ni 20%"}, {"frequency_cm-1": 169, "symmetry": "Ag", "relative_intensity": null, "raman_active": true, "kinetic_energy": "O 79%"}, {"frequency_cm-1": 172, "symmetry": "Bg", "relative_intensity": null, "raman_active": true, "kinetic_energy": "O 48%, P 25%, Ca 24%"}, {"frequency_cm-1": 183, "symmetry": "Bu (⊥ b)", "relative_intensity": 0, "raman_active": false, "kinetic_energy": "O 81%"}, {"frequency_cm-1": 185, "symmetry": "Au (∥ b)", "relative_intensity": 5, "raman_active": false, "kinetic_energy": "O 58%, P 16%"}, {"frequency_cm-1": 191, "symmetry": "Bg", "relative_intensity": null, "raman_active": true, "kinetic_energy": "O 74%"}, {"frequency_cm-1": 198, "symmetry": "Bu (⊥ b)", "relative_intensity": 3, "raman_active": false, "kinetic_energy": "Ni 53%, Ca 31%"}, {"frequency_cm-1": 198, "symmetry": "Ag", "relative_intensity": null, "raman_active": true, "kinetic_energy": "O 63%, P 20%, Ca 17%"}, {"frequency_cm-1": 209, "symmetry": "Bg", "relative_intensity": null, "raman_active": true, "kinetic_energy": "O 51%, Ca 40%"}, {"frequency_cm-1": 209, "symmetry": "Au (∥ b)", "relative_intensity": 0, "raman_active": false, "kinetic_energy": "O 52%, Ni 39%"}, {"frequency_cm-1": 210, "symmetry": "Bu (⊥ b)", "relative_intensity": 6, "raman_active": false, "kinetic_energy": "Ca 51%, O 28%"}, {"frequency_cm-1": 232, "symmetry": "Bu (⊥ b)", "relative_intensity": 4, "raman_active": false, "kinetic_energy": "Ni 61%, O 22%"}, {"frequency_cm-1": 235, "symmetry": "Au (∥ b)", "relative_intensity": 2, "raman_active": false, "kinetic_energy": "O 60%, Ni 30%"}, {"frequency_cm-1": 239, "symmetry": "Bg", "relative_intensity": null, "raman_active": true, "kinetic_energy": "Ca 60%, O 38%"}, {"frequency_cm-1": 243, "symmetry": "Bu (⊥ b)", "relative_intensity": 3, "raman_active": false, "kinetic_energy": "O 59%, Ni 33%"}, {"frequency_cm-1": 245, "symmetry": "Ag", "relative_intensity": null, "raman_active": true, "kinetic_energy": "O 90%"}, {"frequency_cm-1": 246, "symmetry": "Au (∥ b)", "relative_intensity": 0, "raman_active": false, "kinetic_energy": "Ni 47%, O 37%"}, {"frequency_cm-1": 270, "symmetry": "Ag", "relative_intensity": null, "raman_active": true, "kinetic_energy": "O 81%"}, {"frequency_cm-1": 278, "symmetry": "Au (∥ b)", "relative_intensity": 2, "raman_active": false, "kinetic_energy": "O 66%"}, {"frequency_cm-1": 297, "symmetry": "Bu (⊥ b)", "relative_intensity": 10, "raman_active": false, "kinetic_energy": "O 37%, Ca 34%, Ni 22%"}, {"frequency_cm-1": 308, "symmetry": "Bg", "relative_intensity": null, "raman_active": true, "kinetic_energy": "O 86%"}, {"frequency_cm-1": 317, "symmetry": "Au (∥ b)", "relative_intensity": 0, "raman_active": false, "kinetic_energy": "O 58%, Ni 21%"}, {"frequency_cm-1": 319, "symmetry": "Bg", "relative_intensity": null, "raman_active": true, "kinetic_energy": "O 74%, P 20%"}, {"frequency_cm-1": 323, "symmetry": "Ag", "relative_intensity": null, "raman_active": true, "kinetic_energy": "O 81%"}, {"frequency_cm-1": 327, "symmetry": "Bu (⊥ b)", "relative_intensity": 5, "raman_active": false, "kinetic_energy": "O 71%"}, {"frequency_cm-1": 351, "symmetry": "Ag", "relative_intensity": null, "raman_active": true, "kinetic_energy": "O 87%"}, {"frequency_cm-1": 360, "symmetry": "Au (∥ b)", "relative_intensity": 0, "raman_active": false, "kinetic_energy": "O 67%, Ni 22%"}, {"frequency_cm-1": 364, "symmetry": "Bu (⊥ b)", "relative_intensity": 2, "raman_active": false, "kinetic_energy": "O 78%, Ni 16%"}, {"frequency_cm-1": 374, "symmetry": "Bg", "relative_intensity": null, "raman_active": true, "kinetic_energy": "O 94%"}, {"frequency_cm-1": 406, "symmetry": "Ag", "relative_intensity": null, "raman_active": true, "kinetic_energy": "O 69%, H 23%"}, {"frequency_cm-1": 408, "symmetry": "Au (∥ b)", "relative_intensity": 0, "raman_active": false, "kinetic_energy": "O 86%"}, {"frequency_cm-1": 417, "symmetry": "Bu (⊥ b)", "relative_intensity": 2, "raman_active": false, "kinetic_energy": "O 79%"}, {"frequency_cm-1": 440, "symmetry": "Bu (⊥ b)", "relative_intensity": 4, "raman_active": false, "kinetic_energy": "H 61%, O 29%"}, {"frequency_cm-1": 441, "symmetry": "Au (∥ b)", "relative_intensity": 4, "raman_active": false, "kinetic_energy": "O 62%, H 27%"}, {"frequency_cm-1": 454, "symmetry": "Ag", "relative_intensity": null, "raman_active": true, "kinetic_energy": "O 81%"}, {"frequency_cm-1": 463, "symmetry": "Bg", "relative_intensity": null, "raman_active": true, "kinetic_energy": "O 74%, P 17%"}, {"frequency_cm-1": 466, "symmetry": "Au (∥ b)", "relative_intensity": 0, "raman_active": false, "kinetic_energy": "O 89%"}, {"frequency_cm-1": 474, "symmetry": "Ag", "relative_intensity": null, "raman_active": true, "kinetic_energy": "O 57%, H 21%, P 20%"}, {"frequency_cm-1": 479, "symmetry": "Au (∥ b)", "relative_intensity": 4, "raman_active": false, "kinetic_energy": "O 53%, H 32%"}, {"frequency_cm-1": 480, "symmetry": "Bu (⊥ b)", "relative_intensity": 3, "raman_active": false, "kinetic_energy": "O 72%, P 16%"}, {"frequency_cm-1": 486, "symmetry": "Bg", "relative_intensity": null, "raman_active": true, "kinetic_energy": "O 46%, H 41%"}, {"frequency_cm-1": 502, "symmetry": "Bg", "relative_intensity": null, "raman_active": true, "kinetic_energy": "O 72%"}, {"frequency_cm-1": 520, "symmetry": "Bu (⊥ b)", "relative_intensity": 1, "raman_active": false, "kinetic_energy": "O 85%"}, {"frequency_cm-1": 529, "symmetry": "Bg", "relative_intensity": null, "raman_active": true, "kinetic_energy": "O 67%, H 28%"}, {"frequency_cm-1": 541, "symmetry": "Ag", "relative_intensity": null, "raman_active": true, "kinetic_energy": "O 79%"}, {"frequency_cm-1": 553, "symmetry": "Au (∥ b)", "relative_intensity": 0, "raman_active": false, "kinetic_energy": "O 73%"}, {"frequency_cm-1": 565, "symmetry": "Bu (⊥ b)", "relative_intensity": 29, "raman_active": false, "kinetic_energy": "O 74%"}, {"frequency_cm-1": 568, "symmetry": "Ag", "relative_intensity": null, "raman_active": true, "kinetic_energy": "O 56%, H 38%"}, {"frequency_cm-1": 599, "symmetry": "Bg", "relative_intensity": null, "raman_active": true, "kinetic_energy": "O 81%"}, {"frequency_cm-1": 606, "symmetry": "Ag", "relative_intensity": null, "raman_active": true, "kinetic_energy": "O 77%, P 22%"}, {"frequency_cm-1": 606, "symmetry": "Bu (⊥ b)", "relative_intensity": 0, "raman_active": false, "kinetic_energy": "O 85%"}, {"frequency_cm-1": 614, "symmetry": "Au (∥ b)", "relative_intensity": 8, "raman_active": false, "kinetic_energy": "O 69%, H 20%"}, {"frequency_cm-1": 625, "symmetry": "Au (∥ b)", "relative_intensity": 0, "raman_active": false, "kinetic_energy": "O 77%, P 17%"}, {"frequency_cm-1": 628, "symmetry": "Bg", "relative_intensity": null, "raman_active": true, "kinetic_energy": "O 83%"}, {"frequency_cm-1": 645, "symmetry": "Bu (⊥ b)", "relative_intensity": 5, "raman_active": false, "kinetic_energy": "O 76%"}, {"frequency_cm-1": 657, "symmetry": "Bg", "relative_intensity": null, "raman_active": true, "kinetic_energy": "O 74%"}, {"frequency_cm-1": 668, "symmetry": "Ag", "relative_intensity": null, "raman_active": true, "kinetic_energy": "O 85%"}, {"frequency_cm-1": 726, "symmetry": "Au (∥ b)", "relative_intensity": 8, "raman_active": false, "kinetic_energy": "O 79%"}, {"frequency_cm-1": 742, "symmetry": "Ag", "relative_intensity": null, "raman_active": true, "kinetic_energy": "O 77%, P 18%"}, {"frequency_cm-1": 823, "symmetry": "Bu (⊥ b)", "relative_intensity": 4, "raman_active": false, "kinetic_energy": "B 47%, O 28%, H 16%"}, {"frequency_cm-1": 844, "symmetry": "Bg", "relative_intensity": null, "raman_active": true, "kinetic_energy": "B 46%, O 33%"}, {"frequency_cm-1": 933, "symmetry": "Au (∥ b)", "relative_intensity": 5, "raman_active": false, "kinetic_energy": "O 69%, B 22%"}, {"frequency_cm-1": 943, "symmetry": "Ag", "relative_intensity": null, "raman_active": true, "kinetic_energy": "O 59%, B 38%"}, {"frequency_cm-1": 962, "symmetry": "Bu (⊥ b)", "relative_intensity": 13, "raman_active": false, "kinetic_energy": "O 78%"}, {"frequency_cm-1": 966, "symmetry": "Bg", "relative_intensity": null, "raman_active": true, "kinetic_energy": "O 78%, P 16%"}, {"frequency_cm-1": 987, "symmetry": "Bg", "relative_intensity": null, "raman_active": true, "kinetic_energy": "O 70%, P 21%"}, {"frequency_cm-1": 989, "symmetry": "Ag", "relative_intensity": null, "raman_active": true, "kinetic_energy": "O 64%, B 22%"}, {"frequency_cm-1": 1006, "symmetry": "Bu (⊥ b)", "relative_intensity": 73, "raman_active": false, "kinetic_energy": "O 55%, P 34%"}, {"frequency_cm-1": 1010, "symmetry": "Au (∥ b)", "relative_intensity": 14, "raman_active": false, "kinetic_energy": "O 51%, B 43%"}, {"frequency_cm-1": 1045, "symmetry": "Bu (⊥ b)", "relative_intensity": 19, "raman_active": false, "kinetic_energy": "B 73%, O 24%"}, {"frequency_cm-1": 1052, "symmetry": "Ag", "relative_intensity": null, "raman_active": true, "kinetic_energy": "O 80%, P 18%"}, {"frequency_cm-1": 1065, "symmetry": "Bg", "relative_intensity": null, "raman_active": true, "kinetic_energy": "B 57%, O 34%"}, {"frequency_cm-1": 1092, "symmetry": "Ag", "relative_intensity": null, "raman_active": true, "kinetic_energy": "O 59%, P 40%"}, {"frequency_cm-1": 1094, "symmetry": "Au (∥ b)", "relative_intensity": 14, "raman_active": false, "kinetic_energy": "O 67%, P 30%"}, {"frequency_cm-1": 1105, "symmetry": "Bg", "relative_intensity": null, "raman_active": true, "kinetic_energy": "O 59%, P 37%"}, {"frequency_cm-1": 1108, "symmetry": "Bu (⊥ b)", "relative_intensity": 28, "raman_active": false, "kinetic_energy": "O 57%, P 42%"}, {"frequency_cm-1": 1117, "symmetry": "Au (∥ b)", "relative_intensity": 8, "raman_active": false, "kinetic_energy": "O 52%, P 36%"}, {"frequency_cm-1": 1145, "symmetry": "Ag", "relative_intensity": null, "raman_active": true, "kinetic_energy": "O 60%, P 35%"}, {"frequency_cm-1": 1147, "symmetry": "Au (∥ b)", "relative_intensity": 3, "raman_active": false, "kinetic_energy": "H 58%, O 27%, P 15%"}, {"frequency_cm-1": 1153, "symmetry": "Bu (⊥ b)", "relative_intensity": 6, "raman_active": false, "kinetic_energy": "H 46%, O 32%, P 22%"}, {"frequency_cm-1": 1172, "symmetry": "Bg", "relative_intensity": null, "raman_active": true, "kinetic_energy": "O 42%, P 28%, B 16%"}, {"frequency_cm-1": 1184, "symmetry": "Au (∥ b)", "relative_intensity": 0, "raman_active": false, "kinetic_energy": "H 79%"}, {"frequency_cm-1": 1185, "symmetry": "Ag", "relative_intensity": null, "raman_active": true, "kinetic_energy": "H 81%"}, {"frequency_cm-1": 1194, "symmetry": "Bu (⊥ b)", "relative_intensity": 2, "raman_active": false, "kinetic_energy": "H 81%"}, {"frequency_cm-1": 1228, "symmetry": "Au (∥ b)", "relative_intensity": 4, "raman_active": false, "kinetic_energy": "H 62%, O 20%, P 17%"}, {"frequency_cm-1": 1238, "symmetry": "Bg", "relative_intensity": null, "raman_active": true, "kinetic_energy": "H 60%, O 19%"}, {"frequency_cm-1": 1260, "symmetry": "Bu (⊥ b)", "relative_intensity": 23, "raman_active": false, "kinetic_energy": "H 64%, O 16%"}, {"frequency_cm-1": 1543, "symmetry": "Bu (⊥ b)", "relative_intensity": 3, "raman_active": false, "kinetic_energy": "H 95%"}, {"frequency_cm-1": 1547, "symmetry": "Au (∥ b)", "relative_intensity": 0, "raman_active": false, "kinetic_energy": "H 95%"}, {"frequency_cm-1": 3680, "symmetry": "Bu (⊥ b)", "relative_intensity": 21, "raman_active": false, "kinetic_energy": "H 94%", "motion": "stretches O–H"}, {"frequency_cm-1": 3682, "symmetry": "Bg", "relative_intensity": null, "raman_active": true, "kinetic_energy": "H 94%", "motion": "stretches O–H"}, {"frequency_cm-1": 3685, "symmetry": "Au (∥ b)", "relative_intensity": 11, "raman_active": false, "kinetic_energy": "H 94%", "motion": "stretches O–H"}, {"frequency_cm-1": 3688, "symmetry": "Ag", "relative_intensity": null, "raman_active": true, "kinetic_energy": "H 94%", "motion": "stretches O–H"}]}}, "structure": {"cell": {"a": 10.275, "b": 8.308, "c": 9.156, "beta": 116.02}, "sites": [["Ca", "4e", 0, 0.1262, 0.25], ["Ni", "4c", 0.25, 0.25, 0], ["H", "4d", 0.25, 0.25, 0.5], ["H", "8f", 0.0149, 0.3253, 0.5828], ["B", "4e", 0, 0.5254, 0.25], ["P", "8f", 0.2168, 0.0664, 0.673], ["O", "8f", 0.0589, 0.3831, 0.8998], ["O", "8f", 0.1153, 0.4124, 0.2558], ["O", "8f", 0.1573, 0.1902, 0.5291], ["O", "8f", 0.1625, 0.1039, 0.7985], ["O", "8f", 0.1645, 0.1032, 0.1134]], "relaxed_in": "r²SCAN+U (U = 2.4 eV on Ni)", "starting_structure": "a measured one from the Crystallography Open Database"}, "ground_state": {"method": "r²SCAN+U", "program": "dft", "energy_above_hull_meV_per_atom": 0, "magnetic_order": "antiferromagnetic"}, "notes_on_the_results": {"notes": ["The mode at 549i cm⁻¹ would give the strongest line if its frequency were real. The second strongest line, at 463i cm⁻¹, is 83% as strong as the strongest, so a small error could make them change places. No line or strength counts as a value, since the structure is unstable.", "The Born charges, as means over directions and each element's atoms, are 2.48 for Ca, 2.16 for Ni, 0.70 for H, 2.55 for B, 3.48 for P and −1.62 for O. A line's dipole needn't follow from the mean Born charges, since their principal values run from 0.24 to 2.63 for H and from −2.85 to −0.90 for O.", "An imaginary frequency means that in r²SCAN+U the crystal would distort along that vibration. Moving the atoms along the vibration at 549i cm⁻¹ would lower the space group to Cc.", "A proton lies in a short hydrogen bond, which harmonic vibrations describe poorly."]}, "run_times": {"this_property": ["r²SCAN+U finite-difference Γ-point phonons with their ground state (36 atoms, 32 k-points, spin-polarised): 26 min on 16 vCPUs (AMD EPYC).", "r²SCAN+U single point with Berry-phase polarisation, 55 runs (36 atoms, 48 k-points, spin-polarised): 16 to 37 s each on 16 vCPUs (AMD EPYC), summing to 26 min.", "HSE06 single point (36 atoms, 9 k-points, spin-polarised): 34 s on 16 vCPUs (AMD EPYC).", "HSE06 DFPT permittivity and Born charges with their ground state (36 atoms, 9 k-points, further k-points of its own for the field's response, spin-polarised): 4.2 min on 32 vCPUs (AMD EPYC).", "Together these used 16 vCPU-hours."]}}